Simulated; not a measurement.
{"material": "I4/mmm TaNi₂(001) on P4₂/mnm IrO₂(110)", "family": "joints between two conductors", "design": {"substrate": "IrO2", "film": "TaNi2", "fit": 1}, "method": "One abrupt interface between two stoichiometric slabs in vacuum, at 0 K, with the film strained to the substrate. Indices are on the axes of each space group's standard setting. Each crystal was relaxed beforehand in r²SCAN+rVV10 in VASP. The learned potential PET-MAD ranked its faces and endings, and with D3 chose the arrangement, and but for magnetic metals and some other magnets set the film's thinning and inner displacements and each slab's far face, which DFT holds as they are. r²SCAN+rVV10 in our DFT code (PAW, 480 eV, dipole correction) relaxed up to 6 Å on each side of the interface, and the same atoms of each slab alone, for up to three pairs of endings. The values are those of the pair with the highest work of separation less the cost of its two cuts, which is the potential's less what the bare slabs gain in DFT.", "check_against_measurements": {"summary": "The works were compared with published values for 30 pairs. The 6 pairs of solid elements, whose values rest on estimated surface energies, were 0.27 J/m² off (root mean square), but the 24 of a metal on a carbide, nitride or boride, mostly measured as liquid drops and then raised by 28% (the median by which the solid metals' calculated surface energies exceed their liquids' measured surface tensions), were 1.3 J/m² too high on average, and their differences hardly beat predicting none (1.15 against 1.26 J/m²). The work functions of 41 faces, nearly all of elements, were 0.31 eV off, and 0.11 eV too low on average. Works between other compounds, and the distance, are unchecked. About a fifth of the library was added after this comparison: most of its magnets, ordered alloys and semimetals, every crystal of over 24 atoms, and those with Pr, Nd or a noble gas.", "properties": {"work of separation": {"bar": "missed, with an error in a change of 1.18 J/m², against a bar of 0.45 and 1.44 for predicting no change", "least_change_taken_as_resolved": "1.45 J/m²"}, "contact potential": {"bar": "missed, with an error in a change of 0.41 eV, against a bar of 0.30 and 0.82 for predicting no change", "least_change_taken_as_resolved": "0.45 eV"}}}, "warnings": ["Nothing tests how far the two crystals would react in time, or whether this interface could be grown. Other faces, endings or oxygen contents can give very different values."], "substrate": {"formula": "IrO2", "space_group": "P4_2/mnm", "lattice_lengths_A": [4.47, 4.47, 3.159], "face": "(110)", "cells_in_the_ending": 1, "outer_planes_before_relaxing": "O, Ir₂O₂ at 1.2 Å, O at 2.4 Å", "on_the_relaxed_bare_face": "each element's outermost atom lies at a depth of 0.0 Å for O and 1.2 Å for Ir", "bare_work_function_eV": 6.03}, "film": {"formula": "TaNi2", "space_group": "I4/mmm", "lattice_lengths_A": [3.135, 3.135, 7.807], "face": "(001)", "cells_in_the_ending": 1, "outer_planes_before_relaxing": "Ni, Ta at 1.3 Å, Ni at 2.6 Å", "on_the_relaxed_bare_face": "each element's outermost atom lies at a depth of 0.0 Å for Ni and 1.2 Å for Ta", "note": "The lattice lengths are the unstrained crystal's, and the bare levels the strained film's.", "bare_work_function_eV": 5.22}, "fit": "2 cells of TaNi₂(001) on 1 of IrO₂(110), with [010] along [001], in 20.0 Å² and 42 atoms; the film is strained by +0.8% and +0.8% in the plane and −0.4% along its normal", "values": {"work_of_separation_J_per_m2": 4.01, "shortest_distance_across_A": 2.0, "contact_potential_eV": -0.81}, "standard_errors": {}, "definitions": {"work_of_separation_J_per_m2": "The energy to part the interface into two relaxed slabs, with the film still strained.", "shortest_distance_across_A": "The shortest distance between an atom of the substrate and one of the film.", "contact_potential_eV": "The film's work function less the substrate's, on the bare faces that join."}, "search": ["the learned potential PET-MAD, with D3's dispersion, relaxed 32 placings, and has a work of separation of 4.17 J/m² for this one", "IrO₂ ends, before relaxing and in one cell of its face, in O, Ir₂O₂ at 1.2 Å, O at 2.4 Å", "TaNi₂ ends, before relaxing and in one cell of its face, in Ni, Ta at 1.3 Å, Ni at 2.6 Å"], "other_endings": [], "bonding": "shortest distance across 2.00 Å (Ta–O, the film's atom first); contacts within 1.17 times their covalent radii and 0.7 Å of both atoms' shortest: Ta–O 5.0 per nm² at 2.00 Å, Ni–O 10.0 per nm² at 2.01 Å, Ta–Ir 5.0 per nm² at 3.32 Å", "structure": {"cell_A": [[3.159, 0.0, 0.0], [0.0, 6.322, 0.0], [0.0, 0.0, 36.0]], "symbols": "O Ir Ir O O O O Ir Ir O O O O Ir Ir O O O O Ir Ir O O O Ni Ta Ni Ni Ta Ni Ni Ta Ni Ni Ta Ni Ni Ta Ni Ni Ta Ni", "substrate_atoms": 24, "positions_from_the_learned_potential_A": [[3.16, 0.02, 6.5], [3.16, 3.18, 7.73], [1.58, 0.02, 7.65], [1.58, 1.98, 7.61], [1.58, 4.38, 7.61], [3.16, 0.01, 8.9], [3.16, 3.14, 9.65], [0.0, 6.32, 10.84], [1.58, 3.16, 10.85], [1.58, 5.11, 10.84], [1.58, 1.21, 10.85], [0.0, 3.16, 12.07], [0.0, 0.0, 12.81], [0.0, 3.16, 14.0], [1.58, 6.32, 14.06], [1.58, 1.94, 14.02], [1.58, 4.37, 14.02], [0.0, 6.31, 15.3], [3.16, 3.15, 15.93], [3.16, 6.31, 17.37], [1.58, 3.15, 17.12], [1.58, 5.09, 17.33], [1.58, 1.21, 17.33], [0.0, 3.15, 18.4], [1.58, 1.56, 29.5], [0.0, 3.14, 28.29], [1.58, 1.56, 26.95], [0.0, 3.14, 25.69], [1.59, 1.56, 24.39], [0.0, 6.31, 23.11], [1.58, 1.66, 21.78], [0.0, 3.15, 20.4], [1.59, 1.27, 19.27], [1.58, 4.72, 29.5], [0.0, 6.3, 28.29], [1.58, 4.73, 26.95], [0.0, 6.31, 25.69], [1.59, 4.72, 24.39], [0.0, 3.15, 23.11], [1.59, 4.63, 21.78], [0.01, 6.31, 20.64], [1.58, 5.02, 19.27]], "relaxed_positions_A": [[3.16, 0.02, 6.5], [3.16, 3.18, 7.73], [1.58, 0.02, 7.65], [1.58, 1.98, 7.61], [1.58, 4.38, 7.61], [3.16, 0.01, 8.9], [3.16, 3.14, 9.65], [0.0, 6.32, 10.84], [1.58, 3.16, 10.85], [1.58, 5.11, 10.84], [1.58, 1.21, 10.85], [0.0, 3.16, 12.07], [0.0, 0.0, 12.81], [-0.0, 3.16, 14.0], [1.58, 6.32, 14.04], [1.58, 1.95, 14.01], [1.58, 4.37, 14.01], [-0.0, 6.32, 15.27], [3.16, 3.16, 15.94], [3.16, 6.32, 17.36], [1.58, 3.15, 17.12], [1.58, 5.09, 17.3], [1.58, 1.22, 17.3], [-0.0, 3.15, 18.39], [1.58, 1.57, 29.53], [0.0, 3.14, 28.33], [1.58, 1.57, 26.98], [0.0, 3.15, 25.72], [1.58, 1.57, 24.42], [0.01, 6.31, 23.13], [1.58, 1.7, 21.81], [0.0, 3.15, 20.39], [1.59, 1.28, 19.31], [1.58, 4.73, 29.53], [0.0, 6.31, 28.33], [1.58, 4.73, 26.98], [0.0, 6.31, 25.72], [1.58, 4.73, 24.42], [0.01, 3.15, 23.15], [1.59, 4.6, 21.81], [0.01, 6.31, 20.68], [1.59, 5.02, 19.31]], "largest_force_eV_per_A": 0.025}, "run_times": ["structure search with the learned potential PET-MAD and D3 (42 atoms): 84 s on 16 vCPUs (Intel Xeon).", "r²SCAN+rVV10 relaxation of a slab in our DFT code, 3 runs (18 to 42 atoms): 68 to 126 s each on 16 vCPUs (Intel Xeon).", "r²SCAN+rVV10 single point of a slab in our DFT code, 3 runs (18 to 42 atoms): 23 to 94 s each on 16 vCPUs (Intel Xeon)."]}